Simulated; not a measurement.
{"formula": "Sc2Se3", "space_group": "C2/m", "property": "orbital make-up of the electronic states", "method": {"name": "r²SCAN, with Löwdin's projections of the states", "program": "our DFT code", "known_error": "In our tests on 61 crystals, our DFT code and VASP agreed within 0.05 eV on a centre and 1 point on a share nine times in ten, but another choice of orbitals often changes a share by 10 to 60% of itself, and typically moves a centre by 0.1 eV, or by 0.3 for an early metal's d and 0.7 for a metal's p."}, "notes": ["Our DFT code projects the states on free atoms' orbitals, made orthogonal by Löwdin's method, and our own script averages over energy, so counts and shares are approximate.", "A shell's centre is the mean energy of the middle 80% of its filled states, over all its element's atoms, and its marks are the means around their 10% and 90% points. Its count includes its share of the bonds, so a formally empty shell has one too.", "Energies are from the valence-band top, and states are counted down to −17 eV. A shell may have gaps between its marks, so its centre is a mean and needn't be a level. Weight in a distant band can pull a mark far out, and the centre too.", "The shares of the highest filled and the lowest empty state are means over any states that are degenerate with them. Those within 0.3 eV can differ, since a flatter band nearby can outweigh that state.", "The rest of the states lies in shells that aren't named, such as most elements' outer s, or in no orbital, as between the atoms. Most metals' empty p shells aren't projected on, so their neighbours' counts and shares take in part of that weight.", "The d shell of Sc is wide enough to take in part of the neighbours' states, so its weight in the filled states can be too high.", "These states are calculated without spin–orbit coupling, which would split Se 4p."], "values": {"filled_shells": {"Sc 3d": {"electrons_per_atom": 1.6, "centre_eV": null, "lower_mark_eV": null, "upper_mark_eV": -1.3}, "Se 4p": {"electrons_per_atom": 4.7, "centre_eV": -2.36, "lower_mark_eV": -3.8, "upper_mark_eV": -1.0}}, "shares_within_0.3_eV_of_the_valence_band_top_percent": {"Se 4p": 93, "Sc 3d": 6, "the rest": 2}, "shares_within_0.3_eV_of_the_conduction_band_bottom_percent": {"Sc 3d": 90, "Se 4p": 5, "the rest": 4}, "shares_of_the_highest_filled_state_percent": {"Se 4p": 98, "Sc 3d": 1, "the rest": 1}, "shares_of_the_lowest_empty_state_percent": {"Sc 3d": 92, "Se 4p": 3, "the rest": 5}}, "structure": {"cell": {"a": 6.67, "b": 11.542, "c": 6.666, "beta": 109.55}, "sites": [["Sc", "2a", 0, 0, 0], ["Sc", "2d", 0, 0.5, 0.5], ["Sc", "4g", 0, 0.3339, 0], ["Se", "4i", 0.2565, 0, 0.7514], ["Se", "8j", 0.2487, 0.3362, 0.7553]], "relaxed_in": "r²SCAN", "starting_structure": "a calculated one from the Alexandria database"}, "ground_state": {"method": "r²SCAN", "program": "our DFT code", "energy_above_hull_meV_per_atom": 0, "magnetic_order": "none"}, "notes_on_the_results": {"notes": ["Part of Sc 3d lies far down, among the s bands, which pull its lower mark down to −8.4 eV, and can pull its centre too, which comes out at −2.56 eV, so neither is given as a value.", "The remaining notes are on the crystal's structure and ground state.", "At its size, the gap in r²SCAN is typically 20 to 40% too narrow, by our tests, and can be under half the real one."]}, "run_times": {"this_property": ["Our DFT code, r²SCAN single point with density of states (10 atoms, 180 k-points, 900-point k-mesh for the density of states): 27 s on 16 vCPUs (AMD EPYC)."]}}